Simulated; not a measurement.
{"formula": "Rb5AuP2", "space_group": "P6_3/mmc", "property": "Bader charges", "method": {"name": "r²SCAN+rVV10, with Bader's analysis of the density", "program": "our DFT code", "known_error": "In our tests on over 100 crystals, our DFT code's and VASP's mean charges of an element differed by 0.01 e in the median, and by about 0.3 e at most, in perchlorates, where our DFT code's match a calculation with all the electrons."}, "notes": ["A Bader charge is not an oxidation state: in a salt it's usually smaller, and in an alloy it also counts how the atoms share the space.", "Our own script averages the atoms' charges, and gives any maximum of the density on a bond between two like atoms of a non-metal or metalloid to those atoms.", "The values leave out spin–orbit coupling."], "caution": "The crystal's structure or ground state is in some doubt; see the notes after the results.", "values": {"mean_charges_e": {"Rb": 0.71, "Au": -0.71, "P": -1.42}, "mean_basin_volumes_Å3": {"Rb": 31.3, "Au": 34.3, "P": 45.2}}, "structure": {"cell": {"a": 5.849, "c": 19.136}, "sites": [["Rb", "2c", "1/3", "2/3", 0.25], ["Rb", "4e", 0, 0, 0.1492], ["Rb", "4f", "1/3", "2/3", 0.0489], ["Au", "2d", "1/3", "2/3", 0.75], ["P", "4f", "1/3", "2/3", 0.625]], "relaxed_in": "r²SCAN+rVV10", "starting_structure": "a calculated one, made by putting other elements into a structure from the Materials Project or the Crystallography Open Database and relaxing it with the learned potential PET-OMat"}, "ground_state": {"method": "r²SCAN+rVV10", "program": "our DFT code", "energy_above_hull_meV_per_atom": 0, "magnetic_order": "none"}, "notes_on_the_results": {"notes": ["The remaining notes are on the crystal's structure and ground state.", "In r²SCAN+rVV10, a gap as narrow as this crystal's is often half the real one, or less."]}, "run_times": {"this_property": ["Our DFT code, r²SCAN+rVV10 single point with Bader charges (16 atoms, 98 k-points): 45 s on 4 vCPUs (Intel Xeon)."]}}